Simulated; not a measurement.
{"formula": "Ce2Th3O9", "space_group": "I-4m2", "property": "relaxed structure and formation energy", "method": {"name": "r²SCAN+U (U = 1 eV on Ce)", "program": "dft", "known_error": "On oxides and halides of Ce and uranium in our tests, it missed measured formation enthalpies by 0.04 eV per atom on average."}, "notes": ["A learned potential took the relaxation's first steps, and DFT finished it. No distortion of lower symmetry was looked for, except any that an order of spins or orbitals brings, so the crystal may be unstable against one.", "The values with spin–orbit coupling rest on a further run, with no atom moved and the spins started along c. All the others leave it out.", "The hull is built from a list of measured and predicted phases of these elements, in the same method. Most of those were relaxed by a learned potential and then loosely by DFT, which in a few left the potential's cell as it was.", "The energies of the metals with a U, and of O₂, F₂ and Cl₂, each have a shift that is fitted to measured formation enthalpies.", "A label such as Th1 counts that element's sites, in the structure's order.", "The formation energy is relative to Ce's fitted energy, fcc Th and O₂'s fitted energy.", "Our list of phases has no other structure of this formula, so none was compared.", "Thorium has no stable isotope, so this crystal is radioactive.", "The formation energy isn't corrected for spin–orbit coupling.", "In our tests on UO₂, CeO₂ and CeF₃, the gap in r²SCAN+U was about 1 to 3 eV too narrow (against the measured gaps in Chen and Kaltsoyannis, J. Phys. Chem. C 126, 11426, 2022; Lukens et al., Chemical Science, 2023; and Itoh et al., Journal of Luminescence, 2009).", "r²SCAN+U can choose the wrong magnetic order, or give one to a crystal that really has none."], "caution": "Some of these results are doubtful; see the notes after them.", "structure": {"cell": {"a": 3.965, "c": 28.11}, "sites": [["Ce", "4e", 0, 0, 0.1951], ["Th", "2a", 0, 0, 0], ["Th", "4e", 0, 0, 0.4002], ["O", "2c", 0, 0.5, 0.25], ["O", "4f", 0, 0.5, 0.0469], ["O", "4f", 0, 0.5, 0.1449], ["O", "4f", 0, 0.5, 0.5529], ["O", "4f", 0, 0.5, 0.6548]], "relaxed_in": "r²SCAN+U (U = 1 eV on Ce)", "before_relaxation": {"source": "a calculated one from the Alexandria database", "space_group": "I-4m2", "cell": {"a": 3.961, "c": 27.963}, "sites": [["Ce", "4e", 0, 0, 0.1973], ["Th", "2a", 0, 0, 0], ["Th", "4e", 0, 0, 0.3991], ["O", "2c", 0, 0.5, 0.25], ["O", "4f", 0, 0.5, 0.0478], ["O", "4f", 0, 0.5, 0.147], ["O", "4f", 0, 0.5, 0.553], ["O", "4f", 0, 0.5, 0.6558]]}}, "values": {"formation_energy_eV_per_atom": -4.07, "energy_above_hull_meV_per_atom": 45, "band_gap_eV": 0.63, "gap_is_direct": false, "least_direct_gap_eV": 0.68, "density_g_per_cm3": 8.42, "volume_Å3_per_atom": 15.78, "magnetic_order": "ferromagnetic", "kind_of_order_is_decided_in_this_method": false, "net_moment_μB_per_formula_unit": 2.0, "band_gap_with_spin_orbit_eV": 0.61, "dimensions_of_bonding": 3, "is_polar": false, "nearest_neighbours_Å": {"Ce–O": 2.28, "Th–O": 2.35}, "neighbours": {"Ce": "6 O (2 at 2.28, 2 at 2.43 and 2 at 2.51 Å)", "Th1 and Th2": "8 O at 2.35 to 2.51 Å [ThO₈ cube]", "O1": "4 Ce at 2.51 Å", "O2 and O4": "4 Th at 2.38 to 2.48 Å", "O3 and O5": "2 Th at 2.35 to 2.51 Å and 2 Ce at 2.28 to 2.43 Å"}, "shortest_distances_of_other_pairs_Å": {"Ce–Th": 3.88, "Ce–Ce": 3.96, "Th–Th": 3.96}, "lowest_mixture_of_other_formulas": [{"formula": "ThO2", "space_group": "Fm-3m", "share_of_atoms": 0.643, "formation_energy_eV_per_atom": -4.293, "structure_is_from": "the Materials Project"}, {"formula": "Ce2O3", "space_group": "Ia-3", "share_of_atoms": 0.357, "formation_energy_eV_per_atom": -3.795, "structure_is_from": "the Materials Project"}], "energy_above_that_mixture_meV_per_atom": 45}, "notes_on_the_results": {"notes": ["Through its 6 O, Ce shares edges with 2 Ce and 4 Th, and corners with 6 Ce (Ce–O–Ce 112 to 120°). Through its 8 O, Th1 shares edges with 12 Th. Through its 8 O, Th2 shares edges with 4 Ce and 8 Th.", "The magnetic order is undecided, since the lowest states are too close to rank with confidence.", "Occupations of the f shells' natural orbitals, out of 1 for each spin, with U = 1 eV on Ce: Ce, majority 0.94, 0.05, 0.02 × 2, 0.01 × 3 and minority 0.04, 0.02 × 2, 0.01 × 4.", "The electrons with a U may settle in several states, and this is the lowest that a search found in this cell. The orbitals with a U have less symmetry than the starting structure, and the atoms were free to follow. The moment on Ce is the spin alone, without the orbital moment, which opposes the spin and is usually larger.", "The band gap is indirect, from a point near k = (0.25, 0.25, 0.91) to Γ. Both edges of the gap belong to the majority spin. The least direct gap within one spin lies at Γ. Here k is in the reciprocal axes of the conventional cell."]}, "run_times": {"relaxation_and_ground_state": ["The learned potential PET-MAD, first guess at the structure, which DFT may not use (14 atoms): 9 s on 4 vCPUs (AMD EPYC).", "r²SCAN+U single point, 5 runs (14 atoms): from 48 s (100 k-points, light settings) to 2.7 min (49 k-points, spin-polarised) on 4 vCPUs (Intel Xeon), summing to 7.3 min.", "r²SCAN+U single point, 12 runs (spin-polarised): from 39 s (14 atoms, 100 k-points, light settings) to 11 min (56 atoms, 48 k-points) on 16 vCPUs (Intel Xeon), summing to 33 min.", "r²SCAN+U search for the lowest filling of the orbitals, 2 runs (14 atoms, spin-polarised, light settings): 73 s (15 k-points) and 8.6 min (25 k-points) on 4 vCPUs (Intel Xeon).", "r²SCAN+U relaxation, 5 runs (spin-polarised): from 2.0 min (14 atoms, 100 k-points, 4 steps) to 8.4 min (14 atoms, 128 k-points, 9 steps) on 16 vCPUs (Intel Xeon), summing to 26 min.", "r²SCAN+U single point with band energies, 3 runs (14 atoms, spin-polarised): from 98 s (64 k-points, bands at 13 k-points) to 4.1 min (192 k-points, bands at 184 k-points) on 16 vCPUs (Intel Xeon), summing to 7.8 min.", "r²SCAN+U+SOC single point with band energies (14 atoms, 64 k-points, bands at 13 k-points): 6.7 min on 16 vCPUs (Intel Xeon).", "Together these used 21 vCPU-hours."]}}